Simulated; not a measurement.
{"formula": "TiV5C4", "space_group": "C2/m", "property": "relaxed structure and formation energy", "method": {"name": "r²SCAN", "program": "dft", "known_error": "On magnetic metals in our tests, it missed measured formation enthalpies by 0.08 eV per atom and volumes by 2% on average. Its competing phases and elements may have used any of our builds. Put on one zero, their energies agreed within 0.13 meV per atom in nine of ten, but about one magnetic run in fifty ended in another state."}, "notes": ["A learned potential took the relaxation's first steps, and DFT finished it. No distortion of lower symmetry was looked for, except any that an order of spins or orbitals brings, so the crystal may be unstable against one.", "The hull is built from a list of measured and predicted phases of these elements, in the same method. Most of those were relaxed by a learned potential and then loosely by DFT, which in a few left the potential's cell as it was.", "In our tests the cohesive energies of 22 transition metals missed by 0.4 eV per atom on average, and a compound carries its elements' errors in proportion.", "The states at the Fermi level are averaged over about 0.1 eV.", "A label such as V1 counts that element's sites, in the structure's order.", "The formation energy is relative to ω-Ti (lower in r²SCAN than its usual form), bcc V and graphite.", "Our list of phases has no other structure of this formula, so none was compared."], "caution": "Some of these results are doubtful; see the notes after them.", "structure": {"cell": {"a": 12.668, "b": 2.927, "c": 5.9, "beta": 106.3}, "sites": [["Ti", "2a", 0, 0, 0], ["V", "2c", 0, 0, 0.5], ["V", "4i", 0.3275, 0, 0.6727], ["V", "4i", 0.3371, 0, 0.1484], ["C", "4i", 0.1727, 0, 0.0942], ["C", "4i", 0.4925, 0, 0.7345]], "relaxed_in": "r²SCAN", "before_relaxation": {"source": "a calculated one from the Alexandria database", "space_group": "C2/m", "cell": {"a": 12.747, "b": 2.941, "c": 5.911, "beta": 106}, "sites": [["Ti", "2a", 0, 0, 0], ["V", "2c", 0, 0, 0.5], ["V", "4i", 0.3287, 0, 0.6723], ["V", "4i", 0.3366, 0, 0.1485], ["C", "4i", 0.1724, 0, 0.0946], ["C", "4i", 0.4934, 0, 0.7355]]}}, "values": {"formation_energy_eV_per_atom": -0.603, "energy_above_hull_meV_per_atom": 80, "cohesive_energy_eV_per_atom": 6.45, "band_gap_eV": 0.0, "states_at_fermi_level_per_eV_per_atom": 0.52, "unenhanced_sommerfeld_coefficient_mJ_per_K2_per_mol_of_atoms": 1.22, "density_g_per_cm3": 5.55, "volume_Å3_per_atom": 10.5, "magnetic_order": "ferromagnetic", "kind_of_order_is_decided_in_this_method": false, "net_moment_μB_per_formula_unit": 0.39, "dimensions_of_bonding": 3, "is_polar": false, "nearest_neighbours_Å": {"V–C": 2.01, "Ti–C": 2.1}, "neighbours": {"Ti": "6 C (2 at 2.10 and 4 at 2.13 Å), 10 V (4 at 2.86, 4 at 2.88 and 2 at 2.95 Å) and 2 Ti at 2.93 Å [TiC₆ octahedron, angles 87 to 93°]", "V1": "4 C at 2.03 Å, 10 V (4 at 2.88, 2 at 2.93 and 4 at 3.03 Å) and 2 Ti at 2.95 Å", "V2": "3 C (2 at 2.01 and 1 at 2.02 Å), 10 V at 2.78 to 3.13 Å and 2 Ti at 2.88 Å", "V3": "4 C (1 at 2.02, 2 at 2.03 and 1 at 2.07 Å), 10 V at 2.78 to 3.13 Å and 2 Ti at 2.86 Å", "C1": "5 V (2 at 2.01, 1 at 2.02 and 2 at 2.03 Å) and 1 Ti at 2.10 Å", "C2": "4 V (1 at 2.02, 2 at 2.03 and 1 at 2.07 Å) and 2 Ti at 2.13 Å"}, "lowest_mixture_of_other_formulas": [{"formula": "V2C", "space_group": "Pnma", "share_of_atoms": 0.375, "formation_energy_eV_per_atom": -0.572, "structure_is_by_analogy": true}, {"formula": "Ti2V2C3", "space_group": "C2/m", "share_of_atoms": 0.35, "formation_energy_eV_per_atom": -0.817, "structure_is_from": "Alexandria"}, {"formula": "V6C5", "space_group": "P3_112", "share_of_atoms": 0.275, "formation_energy_eV_per_atom": -0.662, "structure_is_from": "the Materials Project"}], "energy_above_that_mixture_meV_per_atom": 80}, "notes_on_the_results": {"notes": ["Through its 6 C, Ti shares edges with 2 Ti and 10 V, and corners with 6 V. Through its 4 C, V1 shares edges with 2 Ti and 2 V, and corners with 4 Ti and 8 V (V–C–V 89 to 97°). Through its 3 C, V2 shares edges with 2 Ti and 1 V, and corners with 9 V (V–C–V 94 to 177°). Through its 4 C, V3 shares edges with 2 Ti and 3 V, and corners with 1 Ti and 9 V (V–C–V 89 to 177°).", "The V₂C in the mixture lies 9 meV per atom below a measured form, which is in space group Pbcn (COD 1533881).", "The magnetic order is undecided, since the lowest states are too close to rank with confidence. DFT often gives a metal weak moments that the real one lacks, so this one's may not be real."]}, "run_times": {"relaxation_and_ground_state": ["The learned potential PET-OMat, first guess at the structure, which DFT may not use (10 atoms): 9 s on 4 vCPUs (AMD EPYC).", "r²SCAN single point, 5 runs (10 atoms): from 10 s (288 k-points, light settings) to 37 s (972 k-points, spin-polarised) on 4 vCPUs, summing to 87 s.", "r²SCAN single point, 5 runs: from 7 s (10 atoms, 288 k-points, spin-polarised, light settings) to 64 s (20 atoms, 144 k-points, spin-polarised, light settings) on 16 vCPUs, summing to 1.7 min.", "r²SCAN relaxation, 2 runs (10 atoms, 5 steps): 23 s (405 k-points) and 57 s (972 k-points, spin-polarised) on 16 vCPUs (Intel Xeon).", "r²SCAN single point with band energies (10 atoms, 972 k-points, bands at 577 k-points, spin-polarised): 23 s on 16 vCPUs (AMD EPYC).", "Together these used 61 vCPU-minutes."]}}